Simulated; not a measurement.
{"formula": "FeOCl", "space_group": "Pmmn", "property": "Bader charges", "method": {"name": "r²SCAN+U+rVV10 (U = 2.5 eV on Fe), with Bader's analysis of the density", "program": "our DFT code", "known_error": "In our tests on over 100 crystals, our DFT code's and VASP's mean charges of an element differed by 0.01 e in the median, and by about 0.3 e at most, in perchlorates, where our DFT code's match a calculation with all the electrons."}, "notes": ["A Bader charge is not an oxidation state: in a salt it's usually smaller, and in an alloy it also counts how the atoms share the space.", "Our own script averages the atoms' charges, and gives any maximum of the density on a bond between two like atoms of a non-metal or metalloid to those atoms.", "The remaining notes are on the crystal's structure and ground state.", "In our tests on oxides, the gap in r²SCAN with a U missed measured ones by 0.5 eV on average, and was about as often too wide as too narrow.", "r²SCAN+U+rVV10 can choose the wrong magnetic order, or give one to a crystal that really has none."], "caution": "The crystal's structure or ground state is in some doubt; see the notes after the results.", "values": {"mean_charges_e": {"Fe": 1.85, "O": -1.25, "Cl": -0.59}, "mean_basin_volumes_Å3": {"Fe": 8.3, "O": 12.4, "Cl": 28.5}}, "structure": {"origin_choice": 2, "cell": {"a": 3.297, "b": 3.779, "c": 7.9}, "sites": [["Fe", "2a", 0.25, 0.25, 0.1155], ["O", "2b", 0.25, 0.75, 0.048], ["Cl", "2b", 0.25, 0.75, 0.668]], "relaxed_in": "r²SCAN+U+rVV10 (U = 2.5 eV on Fe)", "starting_structure": "a measured one from the Crystallography Open Database"}, "ground_state": {"method": "r²SCAN+U+rVV10", "program": "our DFT code", "energy_above_hull_meV_per_atom": 1, "magnetic_order": "antiferromagnetic"}, "notes_on_the_results": {"notes": ["The remaining notes are on the crystal's structure and ground state.", "In its magnetic order, a distortion strains the crystal by up to 0.3%, which is averaged out in the structure that is given."]}, "run_times": {"this_property": ["Our DFT code, r²SCAN+U+rVV10 single point with Bader charges (12 atoms, 192 k-points, spin-polarised): 20 s on 16 vCPUs (AMD EPYC)."]}}